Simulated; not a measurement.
{"formula": "C10H11Br2CuNO5S", "space_group": "P-1", "property": "band gap", "method": {"name": "HSE06, without phonons or spin–orbit coupling", "program": "dft", "known_error": "In our tests on nine magnetic oxides of copper, HSE06's gap was always wider than the measured one, by 1.4 eV on average."}, "notes": ["The least direct gap is taken within one spin.", "Excitations within a partly filled d shell can absorb light far below this gap.", "Coordinates of k are in the reciprocal axes of the conventional cell.", "The remaining notes are on the crystal's structure and ground state.", "r²SCAN binds monovalent Cu in oxides too weakly against divalent Cu and the metal, by about 0.1 eV for each Cu atom in our test against measurement. So it makes Cu₂O unstable against CuO and Cu, though the real one is stable.", "r²SCAN+rVV10 can choose the wrong magnetic order, or give one to a crystal that really has none."], "caution": "The crystal's structure or ground state is in some doubt; see the notes after the results.", "values": {"band_gap_eV": 2.92, "gap_type": "indirect, but nearly direct", "valence_top_at": "zone-boundary point k = (0, 0.5, 0.5)", "conduction_bottom_at": "zone-boundary point k = (0, 0, 0.5)", "least_direct_gap_eV": 2.94, "least_direct_gap_at": "zone-boundary point k = (0, 0.5, 0.5)", "sizes_of_the_largest_moments_within_atomic_spheres_μB": {"Cu": 0.74}}, "structure": {"cell": {"a": 5.164, "b": 9.126, "c": 14.7, "alpha": 88.83, "beta": 90.17, "gamma": 72.66}, "sites": [["N", "2i", 0.1331, 0.0752, 0.2836], ["H", "2i", 0.0321, 0.3269, 0.456], ["H", "2i", -0.0542, 0.4311, 0.615], ["H", "2i", 0.1533, 0.4113, 0.7136], ["H", "2i", 0.1352, 0.7021, 0.7097], ["H", "2i", 0.1777, 0.1244, 0.4557], ["H", "2i", 0.2115, 0.2842, 0.3082], ["H", "2i", 0.232, 0.4596, 0.9596], ["H", "2i", 0.4085, 0.1834, 0.6026], ["H", "2i", 0.3185, -0.0126, 0.9049], ["H", "2i", 0.2938, 0.4282, 0.6041], ["H", "2i", 0.4124, 0.1386, 0.207], ["Cu", "2i", 0.035, 0.0755, 0.6733], ["C", "2i", 0.0225, 0.2214, 0.425], ["C", "2i", 0.0551, 0.2287, 0.3224], ["C", "2i", 0.1518, 0.3829, 0.6419], ["C", "2i", 0.2561, 0.2221, 0.9391], ["C", "2i", 0.3235, 0.3572, 0.9216], ["C", "2i", 0.3233, 0.0469, 0.2239], ["C", "2i", 0.3563, 0.7729, 0.1959], ["C", "2i", 0.372, 0.0919, 0.891], ["C", "2i", 0.4351, 0.9074, 0.1764], ["C", "2i", 0.4887, 0.6423, 0.1443], ["O", "2i", 0.1801, 0.7645, 0.2559], ["O", "2i", 0.2325, 0.2193, 0.6332], ["O", "2i", 0.2883, 0.8482, 0.4519], ["O", "2i", 0.3262, 0.9242, 0.6084], ["O", "2i", 0.5028, 0.6555, 0.5691], ["S", "2i", 0.298, 0.7992, 0.5483], ["Br", "2i", 0.002, 0.7771, 0.9688], ["Br", "2i", 0.3872, 0.4613, 0.166]], "relaxed_in": "r²SCAN+rVV10", "starting_structure": "a measured one from the Crystallography Open Database"}, "ground_state": {"method": "r²SCAN+rVV10", "program": "dft", "energy_above_hull_meV_per_atom": 284, "band_gap_eV": 1.37, "magnetic_order": "ferromagnetic", "kind_of_order_is_decided_in_this_method": false}, "notes_on_the_results": {"notes": ["Both edges belong to the minority spin.", "The remaining notes are on the crystal's structure and ground state.", "Its volume ends 6% smaller than in the measured structure from which it began. The calculation leaves out thermal and zero-point expansion.", "The magnetic order is undecided, since the lowest states are too close to rank with confidence."]}, "run_times": {"this_property": ["HSE06 single point with band energies (62 atoms, 16 k-points, bands at 4 k-points, spin-polarised): 1.9 min on 32 vCPUs (Intel Xeon)."]}}